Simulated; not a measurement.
{"formula": "CuMnTe4", "space_group": "P2_1/c", "property": "relaxed structure and formation energy", "method": {"name": "r²SCAN+rVV10", "program": "dft"}, "notes": ["The values with spin–orbit coupling rest on a further run, with no atom moved and the spins started along c. All the others leave it out.", "The hull is built from a list of measured and predicted phases of these elements, in the same method. Most of those were relaxed by a learned potential and then loosely by DFT, which in a few left the potential's cell as it was.", "In our tests the cohesive energies of 22 transition metals missed by 0.4 eV per atom on average, and a compound carries its elements' errors in proportion.", "The states at the Fermi level are averaged over about 0.1 eV.", "A label such as Te1 counts that element's sites, in the structure's order.", "The formation energy is relative to fcc Cu, antiferromagnetic δ-Mn (lower in r²SCAN+rVV10 than its usual form) and trigonal Te.", "r²SCAN+rVV10 can give a metal moments that are too large, or that the real one lacks, and can choose the wrong order."], "values": {"formation_energy_eV_per_atom": -0.209, "energy_above_hull_meV_per_atom": 21, "cohesive_energy_eV_per_atom": 3.14, "band_gap_eV": 0.0, "states_at_fermi_level_per_eV_per_atom": 0.33, "unenhanced_sommerfeld_coefficient_mJ_per_K2_per_mol_of_atoms": 0.79, "density_g_per_cm3": 6.86, "volume_Å3_per_atom": 25.39, "magnetic_order": "ferromagnetic", "kind_of_order_is_decided_in_this_method": true, "net_moment_μB_per_formula_unit": 4.15, "formation_energy_with_spin_orbit_eV_per_atom": -0.206, "band_gap_with_spin_orbit_eV": 0.0, "states_at_fermi_level_with_spin_orbit_per_eV_per_atom": 0.33, "dimensions_of_bonding": 3, "is_polar": false, "nearest_neighbours_Å": {"Cu–Te": 2.75, "Te–Te": 2.78, "Mn–Te": 2.83}, "neighbours": {"Cu": "6 Te (2 at 2.75, 2 at 2.78 and 2 at 2.79 Å) [CuTe₆ octahedron, angles 85 to 95°]", "Mn": "6 Te (2 at 2.83 and 4 at 2.84 Å) [MnTe₆ octahedron, angles 85 to 95°]", "Te1": "1 Te at 2.78 Å, 2 Cu at 2.78 and 2.79 Å and 1 Mn at 2.84 Å", "Te2": "1 Cu at 2.75 Å, 1 Te at 2.78 Å and 2 Mn at 2.83 and 2.84 Å"}, "lowest_mixture_of_other_formulas": [{"formula": "CuMn2Te4", "space_group": "Fd-3m", "share_of_atoms": 0.583, "formation_energy_eV_per_atom": -0.376, "structure_is_by_analogy": true}, {"formula": "Te", "share_of_atoms": 0.25}, {"formula": "CuTe", "space_group": "Pmmn", "share_of_atoms": 0.167, "formation_energy_eV_per_atom": -0.069, "structure_is_from": "the Materials Project"}], "energy_above_that_mixture_meV_per_atom": 21}, "structure": {"cell": {"a": 6.718, "b": 6.733, "c": 6.735, "beta": 89.88}, "sites": [["Cu", "2a", 0, 0, 0], ["Mn", "2d", 0.5, 0, 0.5], ["Te", "4e", 0.1144, 0.1215, 0.6214], ["Te", "4e", 0.3739, 0.6163, 0.6155]], "relaxed_in": "r²SCAN+rVV10", "before_relaxation": {"source": "a guess, made by putting other elements into another crystal's structure, and relaxing or resizing it with learned potentials", "space_group": "P2_1/c", "cell": {"a": 6.781, "b": 6.807, "c": 6.78, "beta": 90.1}, "sites": [["Cu", "2a", 0, 0, 0], ["Mn", "2d", 0.5, 0, 0.5], ["Te", "4e", 0.111, 0.1223, 0.6209], ["Te", "4e", 0.3727, 0.6131, 0.6135]]}}, "notes_on_the_results": {"notes": ["DFT reaches this structure both by itself and after a learned potential has taken the relaxation's first steps. No distortion of lower symmetry was looked for, except any that an order of spins or orbitals brings, so the crystal may be unstable against one.", "Through its 6 Te, Cu shares corners with 4 Cu (Cu–Te–Cu 118°) and 8 Mn. Through its 6 Te, Mn shares corners with 8 Cu and 4 Mn (Mn–Te–Mn 114°).", "Another structure of this formula, one from Alexandria in space group P2/m, lies 17 meV per atom above the crystal.", "The relaxed crystal is itself among the listed phases, one built by analogy with a form of CuMnSe₄."], "on_the_method": {"known_error": "On compounds with a large volume per atom in our tests, it missed measured formation enthalpies by 0.06 eV per atom and volumes by 1.7% on average. Its competing phases and elements may have used any of our builds. Put on one zero, their energies agreed within 0.13 meV per atom in nine of ten, but about one magnetic run in fifty ended in another state."}}, "run_times": {"relaxation_and_ground_state": ["The learned potential PET-OMat, first guess at the structure, which DFT may not use (12 atoms): 8 s on 4 vCPUs (Intel Xeon).", "r²SCAN+rVV10 single point, 2 runs (12 atoms, 36 k-points, spin-polarised): 32 to 37 s each on 4 vCPUs (Intel Xeon).", "r²SCAN+rVV10 single point, 12 runs (spin-polarised): from 18 s (24 atoms, 64 k-points, light settings) to 89 s (24 atoms, 144 k-points) on 16 vCPUs, summing to 9.4 min.", "r²SCAN+rVV10 relaxation, 3 runs (spin-polarised): from 28 s (12 atoms, 48 k-points, 5 steps) to 2.3 min (24 atoms, 64 k-points, 6 steps) on 16 vCPUs (Intel Xeon), summing to 4.0 min.", "r²SCAN+rVV10 single point with band energies (12 atoms, 288 k-points, bands at 236 k-points, spin-polarised): 90 s on 16 vCPUs (Intel Xeon).", "r²SCAN+rVV10 single point with density of states (12 atoms, 54 k-points, 432-point k-mesh for the density of states, spin-polarised): 10 s on 16 vCPUs (AMD EPYC).", "r²SCAN+rVV10+SOC single point with density of states (12 atoms, 54 k-points, 432-point k-mesh for the density of states): 2.3 min on 16 vCPUs (Intel Xeon).", "Together these used 4.7 vCPU-hours."]}}